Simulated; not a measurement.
{"material": "amorphous Al₃₇Sn₃₆Zn₂₇ oxide", "family": "amorphous oxide semiconductors", "design": {"base": "Zn", "second": "Sn", "second_percent": 36, "third": "Al", "third_percent": 37, "fourth": null, "fourth_percent": 0}, "nominal_atomic_percent": {"Al": 14.54, "O": 60.71, "Sn": 14.15, "Zn": 10.61}, "method": "One cell of this glass, which learned potentials quenched from the melt and DFT then relaxed. One cell's values scatter about the glass's. Springs kept the hot anions from pairing. So fast a quench leaves more disorder than a real glass has, and the composition may really crystallise or unmix. VASP then calculated the cells in r²SCAN+rVV10 at one k-point, without spin. A cell counts as relaxed if no force is over 0.15 eV/Å. A learned potential proposes how the ions follow a strain or a field, and directions in which it slides are pinned. That can leave one cell's modulus a fifth too high. The moduli are Voigt's averages, an upper bound. Neighbours are counted within 1.32 times the cation's usual distance to its three nearest anions, and their means are over the cations. The mean bond length averages each kind of bond's median. The formation energy is from the elements' crystals and molecules, whose runs had their own cutoff and k-meshes, with no correction. The electrons' responses are plain r²SCAN's. The spectrum is of independent electrons on a finer mesh, with the empty bands raised by HSE06's shift. Tauc's line is fitted where α is 30,000 to 200,000 per cm, and no gap is given where it ends well below the cells' lowest transitions. The index is at 633 nm, from ε∞ in a finite field, with that spectrum's dispersion.", "check_against_measurements": {"summary": "Against measurements on dense films and bulk glasses of oxides and oxynitrides, this method's mean error, and its root-mean-square error in a change, were: density 1% low and 5% (45 cases); Young's modulus 18% low and 21% (29 cases); index 1% high and 3% (34 cases); dielectric constant κ 3% low and 37% (76 cases); Tauc gap 13% low and 23% (31 cases, and 1 with no value). Over amorphous materials of all sorts, they were 1% high and 2% for 50 bond lengths, and 1% high and 13% for 53 coordination numbers. No formation energy or thermal conductivity was compared.", "properties": {"density": {"bar": "met", "least_change_taken_as_resolved": "12%"}, "Young's modulus": {"bar": "missed, with an error in a change of 21% (23% among films), against a bar of 11% and 64% for predicting no change", "least_change_taken_as_resolved": "26%"}, "refractive index": {"bar": "missed, with an error in a change of 4.1% among films, against a bar of 3.5% and 19% for predicting no change", "least_change_taken_as_resolved": "7%"}, "dielectric constant κ": {"bar": "missed, with an error in a change of 37% (45% among films), against a bar of 15% and 90% for predicting no change", "least_change_taken_as_resolved": "57%"}, "mean bond length": {"bar": "missed, with an error in a change of 2.7% among films, against a bar of 2% and 22% for predicting no change", "least_change_taken_as_resolved": "4%"}, "mean coordination number": {"bar": "missed, with an error in a change of 13% (15% among films), against a bar of 10% and 69% for predicting no change", "least_change_taken_as_resolved": "17%"}}}, "atoms_in_the_cell": {"Al": 14, "O": 60, "Sn": 14, "Zn": 11}, "density_g_per_cm3": 5.41, "youngs_modulus_gpa": 154.294, "mean_coordination": 5.077, "mean_bond_length_angstrom": 1.97, "formation_energy_ev_per_atom": -2.258, "bulk_modulus_gpa": 135.006, "shear_modulus_gpa": 58.912, "failures": [], "structure_from_the_learned_potential": {"cubic_cell_side_angstrom": 10.454, "positions_angstrom": {"Al": [[2.369, 4.284, 5.313], [4.007, 4.288, 2.436], [8.987, 10.416, 9.532], [0.017, 5.116, 3.04], [5.414, 3.38, 5.992], [8.599, 7.747, 7.19], [6.39, 1.288, 8.618], [9.375, 4.529, 7.636], [2.892, 8.384, 9.344], [0.797, 2.117, 1.626], [3.147, 1.086, 6.223], [6.604, 5.462, 8.098], [3.427, 1.344, 9.669], [0.399, 6.668, 5.901]], "O": [[2.92, 1.321, 7.984], [10.324, 6.066, 10.202], [6.357, 5.04, 6.363], [2.026, 8.706, 7.78], [7.506, 3.814, 0.796], [7.184, 7.155, 8.187], [9.825, 9.524, 0.599], [10.378, 3.644, 8.831], [4.273, 10.061, 6.191], [1.759, 10.337, 5.691], [7.188, 8.931, 2.86], [8.92, 7.064, 2.005], [1.785, 7.492, 5.004], [4.542, 2.645, 2.356], [9.615, 9.468, 3.432], [9.093, 3.599, 6.09], [9.845, 6.316, 4.443], [0.226, 0.553, 8.849], [8.776, 4.533, 2.956], [1.183, 1.449, 3.226], [6.953, 1.345, 2.169], [5.14, 1.846, 9.762], [9.546, 6.191, 7.12], [1.829, 2.575, 6.023], [3.279, 5.077, 3.845], [9.747, 0.99, 6.261], [3.125, 4.87, 1.008], [3.88, 4.192, 6.35], [9.016, 9.136, 8.267], [7.032, 6.312, 3.803], [0.559, 3.868, 1.523], [0.879, 4.122, 4.24], [2.009, 1.689, 0.391], [1.589, 8.478, 0.053], [6.581, 6.892, 0.4], [7.472, 9.872, 0.115], [4.362, 7.759, 4.415], [1.956, 8.901, 2.648], [2.522, 3.87, 8.957], [4.628, 7.95, 9.552], [4.239, 6.993, 6.918], [6.802, 0.404, 4.95], [7.421, 8.072, 5.783], [6.57, 3.124, 4.597], [5.45, 5.111, 1.836], [8.969, 1.907, 3.977], [6.244, 10.02, 8.176], [2.686, 6.469, 9.441], [7.903, 4.452, 8.548], [3.372, 10.078, 10.091], [10.059, 8.336, 6.117], [9.586, 1.501, 1.226], [1.626, 5.428, 6.534], [4.06, 7.54, 1.746], [4.311, 2.035, 5.21], [1.091, 6.359, 2.281], [4.51, 10.296, 2.899], [6.37, 2.262, 7.113], [8.073, 1.456, 9.114], [5.099, 5.178, 8.983]], "Sn": [[1.383, 4.803, 10.326], [0.25, 2.281, 4.838], [3.169, 8.464, 6.072], [7.915, 1.872, 5.736], [4.571, 6.208, 0.259], [3.337, 5.401, 7.84], [0.318, 9.877, 7.171], [0.088, 7.616, 0.958], [2.73, 7.093, 3.237], [8.496, 7.838, 3.986], [7.416, 5.652, 1.801], [8.386, 10.305, 1.984], [6.515, 8.503, 9.515], [5.476, 1.378, 3.663]], "Zn": [[8.672, 3.158, 9.825], [7.916, 4.763, 4.812], [5.903, 2.652, 0.891], [3.322, 9.701, 1.54], [1.182, 10.37, 10.427], [6.175, 9.618, 6.271], [8.414, 2.759, 2.295], [5.704, 6.658, 5.413], [5.375, 8.566, 2.936], [0.996, 9.994, 3.833], [1.307, 2.475, 8.116]]}}, "structure_relaxed_by_dft": {"cubic_cell_side_angstrom": 10.451, "positions_angstrom": {"Al": [[2.368, 4.282, 5.31], [4.004, 4.287, 2.435], [8.978, 10.408, 9.531], [0.014, 5.115, 3.037], [5.413, 3.378, 5.991], [8.599, 7.742, 7.195], [6.39, 1.285, 8.609], [9.369, 4.523, 7.639], [2.889, 8.38, 9.339], [0.797, 2.126, 1.619], [3.144, 1.09, 6.219], [6.603, 5.458, 8.094], [3.428, 1.342, 9.659], [0.399, 6.664, 5.902]], "O": [[2.92, 1.322, 7.977], [10.33, 6.083, 10.187], [6.358, 5.034, 6.358], [2.024, 8.701, 7.774], [7.491, 3.821, 0.798], [7.182, 7.151, 8.184], [9.815, 9.526, 0.597], [10.376, 3.654, 8.842], [4.272, 10.061, 6.186], [1.756, 10.346, 5.686], [7.196, 8.92, 2.852], [8.927, 7.049, 2.009], [1.781, 7.491, 5.004], [4.545, 2.645, 2.35], [9.615, 9.472, 3.436], [9.095, 3.595, 6.091], [9.846, 6.313, 4.442], [0.222, 0.555, 8.842], [8.772, 4.531, 2.961], [1.185, 1.46, 3.219], [6.954, 1.341, 2.176], [5.14, 1.842, 9.752], [9.541, 6.185, 7.119], [1.83, 2.578, 6.02], [3.269, 5.071, 3.846], [9.739, 0.985, 6.26], [3.125, 4.878, 1.009], [3.88, 4.188, 6.349], [9.018, 9.12, 8.278], [7.032, 6.316, 3.81], [0.553, 3.878, 1.527], [0.874, 4.123, 4.242], [2.005, 1.7, 0.377], [1.59, 8.478, 0.055], [6.591, 6.886, 0.397], [7.461, 9.871, 0.121], [4.358, 7.753, 4.411], [1.951, 8.894, 2.643], [2.523, 3.868, 8.954], [4.627, 7.954, 9.553], [4.238, 6.99, 6.915], [6.802, 0.398, 4.944], [7.43, 8.066, 5.787], [6.567, 3.117, 4.595], [5.442, 5.133, 1.858], [8.967, 1.903, 3.975], [6.251, 10.014, 8.173], [2.684, 6.472, 9.434], [7.895, 4.441, 8.546], [3.372, 10.076, 10.081], [10.056, 8.331, 6.121], [9.581, 1.514, 1.226], [1.627, 5.431, 6.531], [4.056, 7.55, 1.739], [4.303, 2.036, 5.203], [1.091, 6.357, 2.28], [4.507, 10.287, 2.898], [6.365, 2.257, 7.108], [8.072, 1.451, 9.113], [5.099, 5.184, 8.981]], "Sn": [[1.383, 4.807, 10.322], [0.249, 2.282, 4.837], [3.171, 8.462, 6.068], [7.912, 1.865, 5.732], [4.573, 6.21, 0.259], [3.332, 5.399, 7.838], [0.321, 9.876, 7.166], [0.09, 7.623, 0.965], [2.728, 7.09, 3.234], [8.503, 7.841, 3.993], [7.408, 5.653, 1.813], [8.385, 10.307, 1.988], [6.516, 8.497, 9.517], [5.468, 1.374, 3.662]], "Zn": [[8.672, 3.152, 9.84], [7.923, 4.767, 4.822], [5.907, 2.631, 0.888], [3.33, 9.683, 1.528], [1.185, 10.368, 10.414], [6.177, 9.601, 6.267], [8.405, 2.764, 2.295], [5.691, 6.643, 5.404], [5.384, 8.558, 2.939], [1.005, 9.997, 3.829], [1.302, 2.477, 8.117]]}}, "run_times": ["melt and quench on the learned potential PET-MAD-S 1.6 (with VASP's single points, to correct its pressure), 6 runs (97 to 104 atoms): 2,392 to 3,412 s each on 16 vCPUs (AMD EPYC, Intel Xeon).", "r²SCAN+rVV10 relaxation in VASP, 6 runs (97 to 104 atoms): 571 to 1,361 s each on 16 vCPUs (AMD EPYC, Intel Xeon).", "r²SCAN response to a field in VASP, 4 runs (97 to 104 atoms): 1,137 to 2,482 s each on 16 vCPUs (AMD EPYC, Intel Xeon).", "r²SCAN+rVV10 force constants in VASP, 4 runs (97 to 104 atoms): 1,113 to 2,308 s each on 16 vCPUs (AMD EPYC, Intel Xeon).", "r²SCAN+rVV10 elastic constants in VASP, 6 runs (97 to 104 atoms): 1,361 to 3,163 s each on 16 vCPUs (AMD EPYC, Intel Xeon).", "HSE06 levels in VASP, 4 runs (97 to 104 atoms): 241 to 316 s each on 16 vCPUs (AMD EPYC, Intel Xeon).", "r²SCAN optical spectrum in VASP, 4 runs (97 to 104 atoms): 1,231 to 1,602 s each on 16 vCPUs (AMD EPYC, Intel Xeon)."]}